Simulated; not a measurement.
{"formula": "Cd3O2(SO4)", "space_group": "P-1", "property": "refractive index and optical absorption", "method": {"name": "r²SCAN by independent particles, moved to HSE06's gap, without excitons, local fields, phonons or spin–orbit coupling", "program": "dft", "known_error": "In our tests on 54 crystals with direct gaps over 1.2 eV, it missed the refractive index measured below the gap by 3% on average, while Abbe numbers were about a quarter too high, and absorption near the edge was often only half the measured."}, "notes": ["The onsets share the error of HSE06's gap. In our tests on 31 oxides and halides of Zn, Cd, Ga, In, Ge, Sn or Sb, HSE06's gap was nearly always narrower than the measured one, by 0.55 eV on average.", "The remaining notes are on the crystal's structure and ground state.", "The gap of an oxide of Zn, Cd, In or tetravalent Sn in r²SCAN is often half the real one."], "caution": "The crystal's structure or ground state is in some doubt; see the notes after the results.", "structure": {"cell": {"a": 6.984, "b": 6.954, "c": 6.889, "alpha": 61.36, "beta": 90.02, "gamma": 75.17}, "sites": [["Cd", "2i", 0.1542, 0.0429, 0.1408], ["Cd", "2i", 0.2714, 0.5002, 0.1608], ["Cd", "2i", 0.3184, 0.9915, 0.6563], ["S", "2i", 0.2147, 0.5336, 0.6615], ["O", "2i", 0.0963, 0.7672, 0.4915], ["O", "2i", 0.0836, 0.4257, 0.8245], ["O", "2i", 0.1807, 0.865, 0.9506], ["O", "2i", 0.343, 0.136, 0.3023], ["O", "2i", 0.2993, 0.393, 0.5578], ["O", "2i", 0.3795, 0.5479, 0.7869]], "relaxed_in": "r²SCAN", "starting_structure": "a calculated one from the Open Quantum Materials Database"}, "values": {"refractive_index_at_long_wavelengths": 1.81, "electronic_permittivity": 3.28, "refractive_index_at_589_nm": 1.85, "refractive_index_at_589_nm_by_polarisation": {"at 26° from b": 1.84, "at 20° from a": 1.84, "at 30° from c": 1.86}, "birefringence_at_long_wavelengths": 0.02, "birefringence_at_589_nm": 0.015, "abbe_number": 29, "onset_of_direct_absorption_at_1_per_μm_eV": 3.37, "onset_above_band_gap_eV": 0.21, "onset_of_direct_absorption_at_10_per_μm_eV": 4.8, "direct_absorption_at_589_nm_per_μm": 0, "efficiency_of_an_ideal_solar_cell_0.5_μm_thick_by_direct_absorption_percent": 1.6}, "ground_state": {"method": "r²SCAN", "program": "dft", "energy_above_hull_meV_per_atom": 0, "magnetic_order": "none"}, "notes_on_the_results": {"notes": ["Every transition is moved up by 1.09 eV, which makes the least direct gap 3.29 eV, as in HSE06. The band gap in HSE06 is 3.16 eV, and without phonons nothing is absorbed between the two.", "The transition across r²SCAN's least direct gap, at Γ, is weak: its Kane energy 2|p|²/m is 0.88 eV, as a mean over polarisations. The first transition at that point whose mean Kane energy is 1 eV or more lies 0.91 eV higher.", "Some polarisation reaches 1 per μm at 3.30 eV, and at 4.32 eV all of them do, a spread of 1.02 eV. The first polarisation lies nearly perpendicular to the bc plane and the last at 41° from b, 88° apart.", "Sunlight (AM1.5G) offers 1.2 mA/cm² above the band gap of 3.16 eV, of which a film 500 nm thick on a mirror, with no reflection at its front, absorbs 0.6 by direct transitions. With only the radiative loss of a perfect absorber with that gap, a film's efficiency would be 1.6%.", "The remaining notes are on the crystal's structure and ground state.", "The crystal's relaxation moved far from the starting structure."]}, "run_times": {"this_property": ["HSE06 single point with band energies (20 atoms, 48 k-points, bands at 4 k-points): 62 s on 16 vCPUs (Intel Xeon).", "r²SCAN single point with independent-particle optics (20 atoms, 4×4×4 k-mesh, 163 bands, k·p interpolation between the k-points): 51 s on 16 vCPUs (Intel Xeon).", "r²SCAN single point with independent-particle optics (20 atoms, 4×4×4 k-mesh, 1 k-point for the optics, 29 empty bands): 21 s on 16 vCPUs (Intel Xeon).", "Together these used 36 vCPU-minutes."]}}